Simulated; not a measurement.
{"formula": "CdSe", "space_group": "P6_3mc", "property": "point defect", "of": {"defect": "Se vacancy", "site": ["Se", "2b", "1/3", "2/3", 0.4379]}, "method": {"name": "HSE06 supercell at one k-point, with the atoms held where r²SCAN+rVV10 left them after a search in PBEsol, and corrected for its size", "program": "VASP 6.6.1, with our DFT code for the band gap and the permittivities, and pydefect 0.10.1 for the correction", "known_error": "Seven anion vacancies' levels were 0.5 eV from measured ones on average."}, "notes": ["The remaining notes are on the crystal's structure and ground state.", "A crystal with this formula and space group has been made, but this one began from another, predicted structure, and needn't have the same arrangement of atoms."], "caution": "Some of these results are doubtful; see the notes after them.", "values": {"host_band_gap_eV": 1.55, "stable_charges": [2, 0], "further_charges_may_be_stable": true, "transition_levels": [{"charges": "+2/0", "above_valence_band_eV": 1.12, "below_conduction_band_eV": 0.43}]}, "structure": {"cell": {"a": 4.316, "c": 14.081}, "sites": [["Cd", "2a", 0, 0, 0], ["Cd", "2b", "1/3", "2/3", 0.2501], ["Se", "2a", 0, 0, 0.1877], ["Se", "2b", "1/3", "2/3", 0.4379]], "relaxed_in": "r²SCAN+rVV10", "starting_structure": "a calculated one from the Open Quantum Materials Database"}, "ground_state": {"method": "r²SCAN+rVV10", "program": "our DFT code", "energy_above_hull_meV_per_atom": 0, "magnetic_order": "none"}, "notes_on_the_results": {"notes": ["Charges from +2 to 0 were calculated, in a supercell of 56 atoms whose images lie 11.4 Å apart. There, at one mean-value k-point, away from Γ, VASP relaxed eight defect structures with PBEsol, and then, with r²SCAN+rVV10, the best at each charge that the defect held. A relaxation stops, often at its first step in the second functional, once it is predicted to gain under 4 meV more in the first or 8 meV in the second, and that gain is counted. One that runs out of steps may have up to 50 meV left. The size correction (after Kumagai and Oba) uses a static permittivity of 9.7 to 9.9 by axis. Of two sites it is on the one that is lowest at a charge of +2, by 0.01 eV in PBEsol. Its other charges were started only there, and on another site its levels may differ.", "VASP then ran HSE06 on two of the defect's structures and on the perfect cell, with the atoms held. Those are the states that were stable in r²SCAN or might become so, and the hybrid hasn't tested any other charge. The valence-band top is the perfect cell's highest level, moved by r²SCAN's step from its k-point to the true top, and the gap of 1.6 eV is HSE06's by our DFT code.", "As the Fermi level rises through the gap, the defect's charge goes from +2 to 0. (+2/0) lies 1.12 eV above the valence-band top and 0.43 eV below the conduction-band bottom. It takes more than one electron at once (negative U), and there the charge +1 lies 0.36 eV higher by a hydrogen-like estimate. No negative state was found to be stable in the gap.", "Counting from the valence-band top, the study from r²SCAN+rVV10's energies, in the same gap, has (+2/0) at 0.85 eV.", "At a charge of +2, its 4 nearest Cd (at first 2.64 Å away) move about 0.65 Å outwards. At a charge of 0, its 4 nearest Cd (at first 2.64 Å away) move by up to 0.6 Å outwards and 0.7 Å inwards.", "No run was made at a negative charge, since the search stops where PBEsol shows no level of the defect's own for more electrons, so such a state isn't ruled out.", "The remaining notes are on the crystal's structure and ground state.", "At its size, the gap in r²SCAN+rVV10 is typically 20 to 40% too narrow, by our tests, and can be under half the real one."]}, "run_times": {"this_property": ["Our DFT code, r²SCAN single point, 2 runs (8 atoms): 8 s (54 k-points) and 14 s (243 k-points) on 4 vCPUs (AMD EPYC).", "Our DFT code, r²SCAN single point with band energies, 3 runs (8 atoms): from 9 s (54 k-points, bands at 3 k-points) to 13 s (54 k-points, bands at 46 k-points) on 4 vCPUs (AMD EPYC), summing to 34 s.", "Our DFT code, HSE06 single point (8 atoms, 98 k-points): 45 s on 16 vCPUs (AMD EPYC).", "Our DFT code, r²SCAN DFPT Γ-point phonons, permittivity and Born charges with their ground state (8 atoms, 147 k-points, 400-point k-mesh for the density and further k-points of its own for the field's response): 86 s on 16 vCPUs (AMD EPYC).", "pydefect, finite-size charge corrections, 7 runs: 2 to 3 s each on 4 vCPUs, summing to 16 s.", "Its runs, timed or not, include those on the perfect crystal, and the semilocal search for the defect's structures."]}}